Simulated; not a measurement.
{"formula": "Sr2Pd4CuGa3", "space_group": "P-4m2", "property": "plasma frequency and Fermi velocity", "method": {"name": "r²SCAN", "program": "The DFT code and BoltzTraP2 26.3.1", "known_error": "In our tests on 28 metals, its plasma frequencies missed the measured ones by 13% in the median and were mostly too high, most of all in the magnets Fe and FeSn, at 1.7 and 2.6 times the measured."}, "notes": ["BoltzTraP2 interpolated the bands from 660 irreducible k-points. The sums over the Fermi surface are at 300 K, without spin–orbit coupling. The plasma frequency is Drude's, unscreened. All electrons are taken to have one mean free path λ, which isn't calculated. Correlations that make electrons heavier are left out."], "values": {"plasma_frequency_eV": 4.64, "rms_fermi_velocity_1e5_m_per_s": 5.82, "resistivity_times_mean_free_path_1e-16_ohm_m2": 13.9, "lowest_plasma_frequency_eV": 3.38, "highest_plasma_frequency_eV": 5.16, "resistivity_times_mean_free_path_along_best_axis_1e-16_ohm_m2": 11.3, "resistivity_times_mean_free_path_along_worst_axis_1e-16_ohm_m2": 25.8}, "structure": {"cell": {"a": 4.391, "c": 10.143}, "sites": [["Sr", "2g", 0, 0.5, 0.2537], ["Pd", "1a", 0, 0, 0], ["Pd", "1b", 0.5, 0.5, 0], ["Pd", "2g", 0, 0.5, 0.6288], ["Cu", "1c", 0.5, 0.5, 0.5], ["Ga", "1d", 0, 0, 0.5], ["Ga", "2g", 0, 0.5, 0.8766]], "relaxed_in": "r²SCAN", "starting_structure": "a calculated one from the Alexandria database"}, "ground_state": {"method": "r²SCAN", "program": "dft", "energy_above_hull_meV_per_atom": 46, "magnetic_order": "none"}, "notes_on_the_results": {"notes": ["The plasma frequency is 5.16 eV in the ab plane and 3.38 along c, with a root mean square of 4.64. On their own k-mesh, these sums have 0.48 states per eV and atom at the Fermi level.", "The resistivity times λ is 11.3 × 10⁻¹⁶ Ω m² in the ab plane and 25.8 along c, with a harmonic mean of 13.9."]}, "run_times": {"this_property": ["r²SCAN single point with band energies (10 atoms, 256 k-points, bands at 50 k-points): 33 s on 4 vCPUs (AMD EPYC).", "r²SCAN single point with band energies, 6 runs (10 atoms, 256 k-points): from 16 s (bands at 115 k-points) to 36 s (bands at 320 k-points) on 16 vCPUs (AMD EPYC), summing to 2.7 min.", "BoltzTraP2, band interpolation and Boltzmann transport, 4 runs (10 atoms, 9 bands): from 9 s (50 irreducible k-points) to 15 s (660 irreducible k-points) on 4 vCPUs (Intel Xeon), summing to 47 s.", "Together these used 49 vCPU-minutes."]}}